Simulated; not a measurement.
{"formula": "C5H6Cl2GaN", "space_group": "P-1", "property": "refractive index and optical absorption", "method": {"name": "r²SCAN+rVV10 by independent particles, moved to HSE06's gap, without excitons, local fields, phonons or spin–orbit coupling", "program": "dft", "known_error": "In our tests on three crystals of molecules or rare-gas atoms the refractive index was 6 to 9% too high, partly because their relaxed cells are denser than the measured ones."}, "notes": ["Local fields, which are strong in a molecule or a molecular ion, would lower the index most along its bonds, and can halve the birefringence.", "The onsets rest on HSE06's gap, which is too narrow in such crystals, and leave out excitons, which lower a real edge and so take back much of that error, or reverse it. In our two tests, that gap lay 0.3 and 0.4 eV above the measured edge of absorption.", "Coordinates of k are in the reciprocal axes of the conventional cell.", "The remaining notes are on the crystal's structure and ground state.", "In a crystal of molecules, the gap in r²SCAN+rVV10 was typically 35 to 45% narrower than by G₀W₀ in our tests."], "structure": {"cell": {"a": 7.838, "b": 8.338, "c": 13.218, "alpha": 87.52, "beta": 74.85, "gamma": 65.47}, "sites": [["N", "2i", 0.1294, 0.081, 0.1313], ["N", "2i", 0.2349, 0.5396, 0.6608], ["H", "2i", -0.0047, 0.6804, 0.6042], ["H", "2i", 0.0369, 0.9361, 0.246], ["H", "2i", 0.1311, 0.6258, 1.0127], ["H", "2i", 0.1393, 0.8742, 0.5042], ["H", "2i", 0.2021, 0.2354, 0.0164], ["H", "2i", 0.2096, 0.2765, 0.8134], ["H", "2i", 0.3022, 0.9348, 0.7714], ["H", "2i", 0.3881, 0.7091, 0.9031], ["H", "2i", 0.3543, 0.4031, 0.3827], ["H", "2i", 0.4705, 0.8339, 0.5113], ["H", "2i", 0.4836, 0.4116, 0.7117], ["H", "2i", 0.475, 0.9436, 0.9123], ["Ga", "2i", 0.1138, 0.3803, 0.7296], ["Ga", "2i", 0.3971, 0.9684, 0.1496], ["C", "2i", 0.0074, 0.9669, 0.8102], ["C", "2i", 0.0857, 0.2011, 0.0601], ["C", "2i", 0.099, 0.722, 0.9547], ["C", "2i", 0.1389, 0.6668, 0.6043], ["C", "2i", 0.195, 0.8945, 0.8206], ["C", "2i", 0.2195, 0.7746, 0.5498], ["C", "2i", 0.2419, 0.7695, 0.8936], ["C", "2i", 0.4041, 0.7509, 0.5534], ["C", "2i", 0.4136, 0.5155, 0.6646], ["C", "2i", 0.5024, 0.6193, 0.6116], ["Cl", "2i", 0.1343, 0.226, 0.5923], ["Cl", "2i", 0.195, 0.4388, 0.2108], ["Cl", "2i", 0.35, 0.9801, 0.3212], ["Cl", "2i", 0.4817, 0.6928, 0.0962]], "relaxed_in": "r²SCAN+rVV10", "starting_structure": "a measured one from the Crystallography Open Database"}, "values": {"refractive_index_at_long_wavelengths": 1.73, "electronic_permittivity": 3.0, "refractive_index_at_589_nm": 1.77, "refractive_index_at_589_nm_by_polarisation": {"at 45° from c": 1.64, "at 30° from a": 1.82, "at 47° from c": 1.84}, "birefringence_at_long_wavelengths": 0.181, "birefringence_at_589_nm": 0.2, "abbe_number": 30, "onset_of_direct_absorption_at_1_per_μm_eV": 5.0, "onset_above_band_gap_eV": 0.06, "onset_of_direct_absorption_at_10_per_μm_eV": 5.2, "direct_absorption_at_589_nm_per_μm": 0, "efficiency_of_an_ideal_solar_cell_0.5_μm_thick_by_direct_absorption_percent": 0.0}, "ground_state": {"method": "r²SCAN+rVV10", "program": "dft", "energy_above_hull_meV_per_atom": 180, "magnetic_order": "none"}, "notes_on_the_results": {"notes": ["Every transition is moved up by 0.88 eV, which makes the least direct gap 4.98 eV, as in HSE06. The band gap in HSE06 is 4.93 eV, and without phonons nothing is absorbed between the two.", "The transition across r²SCAN+rVV10's least direct gap, at a point near k = (0.27, −0.22, 0.52), is forbidden or nearly so: its Kane energy 2|p|²/m is under 0.01 eV. The first transition at that point whose mean Kane energy is 1 eV or more lies 0.82 eV higher.", "Some polarisation reaches 1 per μm at 4.98 eV, and at 5.09 eV all of them do, a spread of 0.11 eV. The first polarisation lies at 37° from c and the last at 54° from b, 79° apart.", "Up to 12 eV, the mean ε₂, smoothed by 0.1 eV, has peaks of 4.5 at 6.4 eV, 2.2 at 7.4 eV and 2.8 at 9.3 eV.", "The remaining notes are on the crystal's structure and ground state.", "Its volume ends 5% smaller than in the measured structure from which it began. The calculation leaves out thermal and zero-point expansion."]}, "run_times": {"this_property": ["HSE06 single point with band energies (60 atoms, 12 k-points, bands at 8 k-points): 36 s on 32 vCPUs (AMD EPYC).", "r²SCAN+rVV10 single point with independent-particle optics (60 atoms, 32 k-points, 283 bands, k·p interpolation between the k-points): 87 s on 16 vCPUs (AMD EPYC).", "r²SCAN+rVV10 single point with independent-particle optics (60 atoms, 32 k-points, 1 k-point for the optics, 99 empty bands): 36 s on 16 vCPUs (AMD EPYC).", "Together these used 52 vCPU-minutes."]}}